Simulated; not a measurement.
{"formula": "LiIrGe", "space_group": "P4/nmm", "property": "relaxed structure and formation energy", "method": {"name": "r²SCAN", "program": "our DFT code", "known_error": "On alloys and other crystals with few anions or none in our tests, it missed measured formation enthalpies by 0.05 eV per atom and volumes by 1.5% on average. Its competing phases and elements may have used any of our builds. Put on one zero, their energies agreed within 0.13 meV per atom in nine of ten, but about one magnetic run in fifty ended in another state."}, "notes": ["A learned potential took the relaxation's first steps, and DFT finished it. No distortion of lower symmetry was looked for, except any that an order of spins or orbitals brings, so the crystal may be unstable against one.", "The values with spin–orbit coupling rest on a further run, with no atom moved. All the others leave it out. In our tests on six compounds, our DFT code and VASP differed by 0.01 eV per atom on average in the coupling's effect on the formation energy.", "The hull is built from a list of measured and predicted phases of these elements, in the same method. Most of those were relaxed by a learned potential and then loosely by DFT, which in a few left the potential's cell as it was.", "In our tests the cohesive energies of 22 transition metals missed by 0.4 eV per atom on average, and a compound carries its elements' errors in proportion.", "The states at the Fermi level are averaged over about 0.1 eV.", "The formation energy is relative to bcc Li, fcc Ir and diamond Ge.", "Our list of phases has no other structure of this formula, so none was compared."], "values": {"formation_energy_eV_per_atom": -0.509, "energy_above_hull_meV_per_atom": 0, "cohesive_energy_eV_per_atom": 4.7, "band_gap_eV": 0.0, "states_at_fermi_level_per_eV_per_atom": 0.21, "unenhanced_sommerfeld_coefficient_mJ_per_K2_per_mol_of_atoms": 0.5, "density_g_per_cm3": 8.98, "volume_Å3_per_atom": 16.75, "magnetic_order": "none", "formation_energy_with_spin_orbit_eV_per_atom": -0.492, "band_gap_with_spin_orbit_eV": 0.0, "states_at_fermi_level_with_spin_orbit_per_eV_per_atom": 0.22, "dimensions_of_bonding": 3, "is_polar": false, "nearest_neighbours_Å": {"Ir–Ge": 2.47, "Li–Ge": 2.75}, "neighbours": {"Li": "5 Ge (1 at 2.75 and 4 at 2.92 Å) and 4 Ir at 2.84 Å [1 more Ge at 3.40 Å]", "Ir": "4 Ge at 2.47 Å, 4 Li at 2.84 Å and 4 Ir at 2.86 Å", "Ge": "4 Ir at 2.47 Å and 5 Li (1 at 2.75 and 4 at 2.92 Å) [1 more Li at 3.40 Å]"}, "shortest_distances_of_other_pairs_Å": {"Li–Li": 3.59}, "lowest_mixture_of_other_formulas": [{"formula": "Li3Ir2Ge2", "space_group": "R-3m", "share_of_atoms": 0.729, "formation_energy_eV_per_atom": -0.515, "structure_is_by_analogy": true}, {"formula": "Ir4Ge5", "space_group": "P-4c2", "share_of_atoms": 0.188, "formation_energy_eV_per_atom": -0.355, "structure_is_from": "the Materials Project"}, {"formula": "LiIr2Ge", "space_group": "Fm-3m", "share_of_atoms": 0.083, "formation_energy_eV_per_atom": -0.43, "structure_is_from": "the Materials Project"}], "energy_above_that_mixture_meV_per_atom": -32}, "structure": {"origin_choice": 2, "cell": {"a": 4.045, "c": 6.145}, "sites": [["Li", "2c", 0.25, 0.25, 0.3234], ["Ir", "2a", 0.75, 0.25, 0], ["Ge", "2c", 0.25, 0.25, 0.7704]], "relaxed_in": "r²SCAN", "before_relaxation": {"source": "a calculated one from the Alexandria database", "space_group": "P4/nmm", "origin_choice": 2, "cell": {"a": 4.082, "c": 6.15}, "sites": [["Li", "2c", 0.25, 0.25, 0.3212], ["Ir", "2a", 0.75, 0.25, 0], ["Ge", "2c", 0.25, 0.25, 0.7671]]}}, "notes_on_the_results": {"notes": ["The relaxed crystal is itself among the listed phases, one from OQMD.", "No lower state came from starting with parallel spins.", "Its electrons could fill whole bands, but these overlap the next by at least 1.22 eV."]}, "run_times": {"relaxation_and_ground_state": ["The learned potential PET-MAD, first guess at the structure, which DFT may not use (6 atoms): 13 s on 4 vCPUs (AMD EPYC).", "Our DFT code, r²SCAN single point, 5 runs (6 atoms): from 7 s (288 k-points, light settings) to 13 s (288 k-points, spin-polarised, light settings) on 4 vCPUs (Intel Xeon), summing to 53 s.", "Our DFT code, r²SCAN relaxation (6 atoms, 384 k-points, 6 steps): 16 s on 4 vCPUs (Intel Xeon).", "Our DFT code, r²SCAN single point with band energies (6 atoms, 490 k-points, bands at 209 k-points): 16 s on 4 vCPUs (Intel Xeon).", "Our DFT code, r²SCAN single point with density of states (6 atoms, 245 k-points, 1,960-point k-mesh for the density of states): 10 s on 4 vCPUs (Intel Xeon).", "Our DFT code, r²SCAN+SOC single point with density of states (6 atoms, 245 k-points, 1,960-point k-mesh for the density of states): 7 s on 16 vCPUs (AMD EPYC).", "Together these used 9.1 vCPU-minutes."]}}